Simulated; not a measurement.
{"formula": "Cs3La2AcS6", "space_group": "C2/m", "property": "orbital make-up of the electronic states", "method": {"name": "r²SCAN+rVV10, with Löwdin's projections of the states", "program": "our DFT code", "known_error": "In our tests on 61 crystals, our DFT code and VASP agreed within 0.05 eV on a centre and 1 point on a share nine times in ten, but another choice of orbitals often changes a share by 10 to 60% of itself, and typically moves a centre by 0.1 eV, or by 0.3 for an early metal's d and 0.7 for a metal's p."}, "notes": ["Our DFT code projects the states on free atoms' orbitals, made orthogonal by Löwdin's method, and our own script averages over energy, so counts and shares are approximate.", "A shell's centre is the mean energy of the middle 80% of its filled states, over all its element's atoms, and its marks are the means around their 10% and 90% points. Its count includes its share of the bonds, so a formally empty shell has one too.", "Energies are from the valence-band top, and states are counted down to −12 eV, or −17 for Cs 5p, La 5d, Ac 6d and S 3p. A shell may have gaps between its marks, so its centre is a mean and needn't be a level. Weight in a distant band can pull a mark far out, and the centre too.", "The shares of the highest filled and the lowest empty state are means over any states that are degenerate with them. Those within 0.3 eV can differ, since a flatter band nearby can outweigh that state.", "The rest of the states lies in shells that aren't named, such as most elements' outer s, or in no orbital, as between the atoms. Most metals' empty p shells aren't projected on, so their neighbours' counts and shares take in part of that weight.", "The empty d shell of Cs isn't projected on, so the other atoms' shares take in part of that weight.", "The d shells of La and Ac are wide enough to take in part of the neighbours' states, so their weight in the filled states can be too high.", "The f shell of La is empty in the free atom, so its count is mixed in from other states, and its weight in the filled states depends much on the projection.", "The f shell of Ac is empty in the free atom, so its count is mixed in from other states, and its weight in the filled states depends much on the projection.", "These states are calculated without spin–orbit coupling, which would split Cs 5p.", "The remaining notes are on the crystal's structure and ground state.", "The gap in r²SCAN+rVV10 is typically 20 to 30% too narrow, by our tests."], "structure": {"cell": {"a": 7.547, "b": 13.071, "c": 8.425, "beta": 107.39}, "sites": [["Cs", "2a", 0, 0, 0], ["Cs", "4g", 0, 0.3345, 0], ["La", "4h", 0, 0.1668, 0.5], ["Ac", "2d", 0, 0.5, 0.5], ["S", "4i", 0.2227, 0, 0.6907], ["S", "8j", 0.2343, 0.3296, 0.6914]], "relaxed_in": "r²SCAN+rVV10", "starting_structure": "a calculated one from the Alexandria database"}, "values": {"filled_shells": {"Cs 5p": {"electrons_per_atom": 6.0, "centre_eV": -7.48, "lower_mark_eV": -7.9, "upper_mark_eV": -7.3}, "La 5d": {"electrons_per_atom": 1.7, "centre_eV": null, "lower_mark_eV": null, "upper_mark_eV": -0.6}, "La 4f": {"electrons_per_atom": 0.2, "centre_eV": -0.44, "lower_mark_eV": -3.4, "upper_mark_eV": -0.1}, "Ac 6d": {"electrons_per_atom": 1.8, "centre_eV": null, "lower_mark_eV": null, "upper_mark_eV": -0.6}, "Ac 5f": {"electrons_per_atom": 0.5, "centre_eV": -1.93, "lower_mark_eV": -10.2, "upper_mark_eV": -0.1}, "S 3p": {"electrons_per_atom": 4.9, "centre_eV": -0.84, "lower_mark_eV": -1.7, "upper_mark_eV": -0.2}}, "shares_within_0.3_eV_of_the_valence_band_top_percent": {"S 3p": 89, "La 4f": 3, "Ac 5f": 2, "La 5d": 1, "Ac 6d": 1, "the rest": 4}, "shares_within_0.3_eV_of_the_conduction_band_bottom_percent": {"La 5d": 41, "Ac 6d": 21, "S 3p": 6, "La 4f": 2, "Ac 5f": 1, "the rest": 30}, "shares_of_the_highest_filled_state_percent": {"S 3p": 91, "La 4f": 3, "Ac 5f": 2, "the rest": 4}, "shares_of_the_lowest_empty_state_percent": {"La 5d": 42, "Ac 6d": 21, "S 3p": 5, "the rest": 32}}, "ground_state": {"method": "r²SCAN+rVV10", "program": "our DFT code", "energy_above_hull_meV_per_atom": 4, "magnetic_order": "none"}, "notes_on_the_results": {"notes": ["Part of La 5d lies far down, among the s bands, which pull its lower mark down to −10.5 eV, and can pull its centre too, which comes out at −2.23 eV, so neither is given as a value.", "Part of Ac 6d lies far down, among the s bands, which pull its lower mark down to −10.7 eV, and can pull its centre too, which comes out at −2.84 eV, so neither is given as a value.", "The highest energy at which Cs 5p holds most of the states is −7.21 eV, and the next band begins 5.05 eV above that."]}, "run_times": {"this_property": ["Our DFT code, r²SCAN+rVV10 single point with density of states (12 atoms, 48 k-points, 567-point k-mesh for the density of states): 80 s on 16 vCPUs (Intel Xeon)."]}}